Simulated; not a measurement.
{"formula": "Gd2MnSbO7", "space_group": "Imma", "property": "effective masses", "method": {"name": "r²SCAN+U without spin–orbit coupling or phonons, as the bare bands' conductivity masses, averaged over each edge's carriers at 300 K", "program": "The DFT code and BoltzTraP2 26.3.1", "known_error": "We have no test on magnets, whose masses depend strongly on the functional and the U."}, "notes": ["A carrier's mass is the harmonic mean over directions.", "The distance to the next band is the least at one k-point, among the states within 0.1 eV of the edge.", "A density-of-states mass is that of one band with both spins which would hold as many carriers.", "The moments are held in their order, which a real crystal may have lost at 300 K. Another order, even of nearly the same energy, can halve or double a heavy mass.", "These masses can depend strongly on the U, and with the same U two codes differed by a quarter in one of our tests. Real carriers in such a crystal may hop as small polarons, which are left out.", "Coordinates of k are in the reciprocal axes of the conventional cell.", "The remaining notes are on the crystal's structure and ground state.", "In our tests on oxides, the gap in r²SCAN with a U missed measured ones by 0.5 eV on average, and was about as often too wide as too narrow.", "r²SCAN+U can choose the wrong magnetic order, or give one to a crystal that really has none."], "caution": "Some of these results are doubtful; see the notes after them.", "structure": {"cell": {"a": 7.121, "b": 7.457, "c": 10.346}, "sites": [["Gd", "4a", 0, 0, 0], ["Gd", "4c", 0.25, 0.25, 0.25], ["Mn", "4d", 0.25, 0.25, 0.75], ["Sb", "4b", 0, 0, 0.5], ["O", "4e", 0, 0.25, 0.1225], ["O", "4e", 0, 0.25, 0.4254], ["O", "4e", 0, 0.25, 0.8278], ["O", "16j", 0.2047, 0.0342, 0.6252]], "relaxed_in": "r²SCAN+U (U = 1.7 eV on Mn)", "starting_structure": "a calculated one from the Materials Project"}, "values": {"electron_mass_mₑ": 1.1, "electron_masses_by_direction_mₑ": {"along a": 1.0, "along c": 1.0, "along b": 1.3}, "electron_density_of_states_mass_mₑ": 0.65, "effective_density_of_conduction_states_at_300_K_per_cm3": 1.3e+19, "conduction_bottom_at": "Γ", "distance_to_the_next_conduction_band_of_its_spin_eV": 1.56, "distance_to_the_conduction_bottom_of_the_other_spin_eV": 1.97, "hole_mass_mₑ": 2.1, "hole_masses_by_direction_mₑ": {"along c": 0.94, "along b": 4.0, "along a": 7.0}, "hole_density_of_states_mass_mₑ": 2.8, "effective_density_of_valence_states_at_300_K_per_cm3": 1.2e+20, "valence_top_at": "near k = (0, 0.28, 0)", "distance_to_the_next_valence_band_of_its_spin_eV": 0.32, "distance_to_the_valence_top_of_the_other_spin_eV": 1.74}, "ground_state": {"method": "r²SCAN+U", "program": "dft", "energy_above_hull_meV_per_atom": 9, "magnetic_order": "ferrimagnetic", "kind_of_order_is_decided_in_this_method": false}, "notes_on_the_results": {"notes": ["The gap of these bands, 0.33 eV, is well under HSE06's, 1.69, but HSE06 can overstate the gaps of such compounds, so either may be the nearer.", "The real crystal may be a metal, without these band edges.", "The remaining notes are on the crystal's structure and ground state.", "The magnetic order is undecided, since the lowest states are too close to rank with confidence."]}, "run_times": {"this_property": ["r²SCAN+U single point with band energies, 6 runs (22 atoms, 144 k-points, spin-polarised): from 26 s (bands at 1 k-point) to 3.7 min (bands at 298 k-points) on 16 vCPUs, summing to 9.8 min.", "BoltzTraP2, band interpolation and Boltzmann transport (22 atoms, 3 bands, 586 irreducible k-points): 5 s on 4 vCPUs (Intel Xeon).", "Together these used 2.6 vCPU-hours."]}}